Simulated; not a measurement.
{"formula": "MnRh5Ir2", "space_group": "I4/mmm", "property": "Bader charges", "method": {"name": "r²SCAN, with Bader's analysis of the density", "program": "our DFT code", "known_error": "In our tests on over 100 crystals, our DFT code's and VASP's mean charges of an element differed by 0.01 e in the median, and by about 0.3 e at most, in perchlorates, where our DFT code's match a calculation with all the electrons."}, "notes": ["Sites are numbered by element in the order of the structure's list, and are given only where an element's atoms differ by 0.05 e or more.", "A Bader charge is not an oxidation state: in a salt it's usually smaller, and in an alloy it also counts how the atoms share the space.", "Our own script averages the atoms' charges, and gives any maximum of the density on a bond between two like atoms of a non-metal or metalloid to those atoms.", "Electrons between the atoms, as in an electride, count as an atom's unless the density has a maximum there.", "The values leave out spin–orbit coupling.", "The remaining notes are on the crystal's structure and ground state.", "r²SCAN can give a metal moments that are too large, or that the real one lacks, and can choose the wrong order."], "structure": {"cell": {"a": 3.804, "c": 15.339}, "sites": [["Mn", "2a", 0, 0, 0], ["Rh", "2b", 0, 0, 0.5], ["Rh", "8g", 0, 0.5, 0.1266], ["Ir", "4e", 0, 0, 0.2508]], "relaxed_in": "r²SCAN", "starting_structure": "a calculated one from the Alexandria database"}, "values": {"mean_charges_e": {"Mn": 0.89, "Rh": -0.15, "Ir": -0.08}, "charges_of_unlike_sites_e": {"Rh1": -0.33, "Rh2": -0.1}, "mean_basin_volumes_Å3": {"Mn": 10.1, "Rh": 14.3, "Ir": 14.6}}, "ground_state": {"method": "r²SCAN", "program": "our DFT code", "energy_above_hull_meV_per_atom": 14, "magnetic_order": "ferromagnetic"}, "run_times": {"this_property": ["Our DFT code, r²SCAN single point with Bader charges (8 atoms, 784 k-points, spin-polarised): 74 s on 4 vCPUs (AMD EPYC)."]}}